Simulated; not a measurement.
{"formula": "Ca2MnO4", "space_group": "I4/mmm", "property": "electronic permittivity and Born charges", "method": {"name": "HSE06 perturbation theory, with the ions held, on the structure from r²SCAN+U (U = 1.7 eV on Mn), in its magnetic order and averaged over that order's domains", "program": "dft", "known_error": "In our tests of HSE06 on 15 magnetic insulators, beside four in which it gave no value or didn't finish, the electronic permittivity was typically 6% from the measured one, and no crystal's mean error was much over 10%, except in two compounds of Eu, whose values were 20 and 51% too high."}, "notes": ["The indices and the reflectance, at normal incidence, hold well below the gap and above the vibrations, and the polarisability is by Clausius and Mossotti's relation. A single permittivity is a mean over directions, and the single index and the reflectance follow from the mean electronic permittivity. The principal indices are listed lowest first, and the birefringence is their spread.", "Tensors have x along a and y in the plane of a and b, and a Born tensor is that of the atom at its site's listed position, with a row for each direction of the field. An element's sites are numbered in the structure's order.", "The structure's stability wasn't tested in HSE06.", "The remaining notes are on the crystal's structure and ground state.", "A real form can lie above another if it is made at high pressure or temperature. DFT can also misrank two forms, as r²SCAN puts rutile above anatase, and hcp Co above bcc.", "In our tests on oxides, the gap in r²SCAN with a U missed measured ones by 0.5 eV on average, and was about as often too wide as too narrow.", "r²SCAN+U can choose the wrong magnetic order, or give one to a crystal that really has none."], "caution": "Some of these results are doubtful; see the notes after them.", "values": {"electronic_permittivity": 4.92, "refractive_index": 2.22, "principal_refractive_indices": [2.191, 2.23, 2.23], "birefringence": 0.039, "reflectance_below_the_gap": 0.143, "electronic_polarisability_Å3_per_formula_unit": 10.9, "electronic_permittivity_tensor": [[4.97, 0, 0], [0, 4.97, 0], [0, 0, 4.8]], "born_charges_e": [{"site": "Ca", "mean": 2.48, "tensor": [[2.34, 0, 0], [0, 2.34, 0], [0, 0, 2.74]]}, {"site": "Mn", "mean": 5.56, "tensor": [[6.27, 0, 0], [0, 6.27, 0], [0, 0, 4.16]]}, {"site": "O1", "mean": -2.84, "tensor": [[-1.64, 0, 0], [0, -5.71, 0], [0, 0, -1.17]]}, {"site": "O2", "mean": -2.42, "tensor": [[-1.8, 0, 0], [0, -1.8, 0], [0, 0, -3.65]]}]}, "structure": {"cell": {"a": 3.692, "c": 11.815}, "sites": [["Ca", "4e", 0, 0, 0.3547], ["Mn", "2a", 0, 0, 0], ["O", "4c", 0, 0.5, 0], ["O", "4e", 0, 0, 0.1628]], "relaxed_in": "r²SCAN+U (U = 1.7 eV on Mn)", "starting_structure": "a calculated one from the Materials Project"}, "ground_state": {"method": "r²SCAN+U", "program": "dft", "energy_above_hull_meV_per_atom": 7, "magnetic_order": "antiferromagnetic"}, "notes_on_the_results": {"notes": ["Where the gap without exact exchange is narrow or closed, as it is here, HSE06's electronic permittivity can be far off.", "The remaining notes are on the crystal's structure and ground state.", "The crystal lies 7 meV per atom above another structure of this formula, one from the Materials Project in space group I4_1/acd."]}, "run_times": {"this_property": ["HSE06 single point (14 atoms, 75 k-points, spin-polarised): 31 s on 16 vCPUs (AMD EPYC).", "HSE06 DFPT permittivity and Born charges with their ground state (14 atoms, 75 k-points, spin-polarised): 15 min on 32 vCPUs (AMD EPYC).", "Together these used 8.1 vCPU-hours."]}}